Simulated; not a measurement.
{"material": "amorphous SiO₂/largely crystalline HfO₂ with an oxide layer of 75% B and 25% Lu", "family": "dipole layers between amorphous silica and largely crystalline hafnia", "design": {"dopant": "Lu", "codopant": "B", "share": 75}, "added_cations_1e14_per_cm2": {"B": 5.44, "Lu": 1.81}, "method": "Learned potentials made this structure. NEP89 quenched the two films, and PET-MAD relaxed them, and then, with every mass set to 25 u, melted the middle of the stack at 5000 K, held it at 3200 K for 4.5 ps, cooled it to 1400 K in 9 ps and then to 100 K, and relaxed it. r²SCAN at 500 eV (PAW, Γ point, dipole correction) then relaxed it for up to 12 steps, towards 0.12 eV/Å. Atoms tagged 0 stayed where the potentials put them, and those tagged 2 moved as one body. The undoped stacks' and crystalline oxides' values were calculated beforehand in the DFT code, with the same PAW files. A threshold shift is the vacuum step of a blank, which is the same stack with a layer of HfO₂, less this stack's.", "check_against_measurements": "This method missed its check: for six elements, differences between mean shifts were 0.32 V off, where 0.25 was allowed and predicting no change gives 0.44. That supports a large change's direction, and not its size. The other quantities are unchecked. No measured shift was compared for B. No measured shift was compared for Lu.", "limits": "There is no silicon channel, gate metal or fixed charge, and the layer was put at the interface by hand. The potentials have no explicit long-range electrostatics. PET-MAD's energies favour large dipoles more than r²SCAN's do, so it probably exaggerates differences between layers. The slab's free faces can set its gap. The melt's height is fixed by an assumed volume for each oxide, which the added thickness mostly repeats.", "note": "This is one small glass. Its step scatters from glass to glass by 0.6 to 1.2 V, depending on the layer, so only the mean of many is a prediction. A state's shares are as the DFT code divides it among the atoms, and another division would give other shares.", "zero_of_the_shifts": "The blank only adds HfO₂ to HfO₂, which should shift nothing, yet its vacuum step lies 0.26 ± 0.05 V from that of the stack with no layer, for an unknown cause. So the zero of these shifts is unsure by about that much, and those from the blank were mostly more negative than the measured ones. This layer's mean shift is negative from the blank and positive from the stack with no layer, so the calculation doesn't show which way it moves a threshold.", "threshold_shift_of_all_cells_V": {"mean": -0.133, "standard_error": 0.079, "cells": 128, "mean_from_the_stack_with_no_layer": 0.132}, "r2SCAN": {"vacuum_step_hafnia_less_silica_eV": -0.168, "slab_gap_eV": 4.296, "highest_filled_state_shares": {"Si": 0.0, "O": 0.95, "Hf": 0.05, "B": 0.0, "Lu": 0.0}, "lowest_empty_state_shares": {"Si": 0.24, "O": 0.66, "Hf": 0.04, "B": 0.01, "Lu": 0.04}, "threshold_shift_V": -1.099, "largest_force_left_eV_per_angstrom": 0.1, "dopants": {"B": {"effective_coordination_number": 3.12, "oxygen_bond_angstrom": 1.391, "share_of_its_oxygens_on_Si": 0.44, "share_of_its_oxygens_on_Hf": 0.5}, "Lu": {"effective_coordination_number": 4.1, "oxygen_bond_angstrom": 2.166, "share_of_its_oxygens_on_Si": 0.38, "share_of_its_oxygens_on_Hf": 0.62}}, "Si_O_Si_bridges": 42, "oxygens_on_one_Si": 12, "O_O_bonds": 0}, "structure_from_the_learned_potentials": {"cell_angstrom": [10.5, 10.5, 29.0], "elements": "Si O Si O O O O O O Si O O Si O O O Si O O O Si O O O Si O O O O O Si O Si Si Si Si Si Si O O O O O Si Si O O O Si O O Si O Si Si O O Si O Si O O O O Si O O O O O Si O O O O Hf O O O O Hf O O Hf O Hf Hf O O O O O Hf O Hf O Hf O Hf Hf Hf O Hf O Hf O Hf O Hf O O Hf O O Hf O Hf O O O O O O Hf Hf Hf Hf O O O O Hf O O O O O O O O O Hf O O B Lu B B O O O Lu O O B O O B O O O B O O", "tags": "11010110011110111000000011111010111100011100100100101001100110111001000112222112122212121111211211121212221122211211221112111221122222221111221211111111111111111111", "positions_angstrom": [[5.253, 5.11, 10.772], [6.765, 1.99, 13.064], [9.562, 9.841, 6.671], [0.751, 7.761, 14.664], [8.583, 8.67, 6.063], [4.905, 5.496, 12.346], [10.187, 0.06, 10.806], [3.155, 3.699, 8.226], [9.185, 4.072, 5.966], [4.543, 6.88, 13.224], [1.802, 8.997, 10.344], [10.216, 7.933, 11.532], [7.316, 7.344, 9.775], [2.905, 9.26, 7.959], [5.298, 8.093, 12.474], [4.616, 0.844, 13.994], [3.083, 9.627, 9.556], [1.441, 1.63, 7.662], [7.373, 2.01, 6.146], [2.531, 6.176, 7.676], [7.741, 3.559, 6.597], [5.068, 5.57, 7.956], [2.299, 7.861, 5.736], [6.284, 1.317, 8.417], [0.582, 9.291, 11.345], [1.331, 3.143, 9.968], [8.692, 6.55, 10.029], [5.801, 0.05, 11.722], [8.755, 0.652, 12.732], [8.574, 0.166, 7.688], [5.622, 9.049, 11.237], [7.752, 3.458, 8.253], [2.041, 8.578, 13.963], [6.918, 2.577, 9.365], [5.311, 1.278, 12.657], [9.187, 1.283, 11.258], [7.122, 0.737, 7.161], [2.515, 6.272, 6.058], [0.587, 4.054, 7.682], [1.076, 9.483, 12.914], [7.655, 0.43, 14.71], [3.76, 5.321, 10.108], [2.121, 0.061, 5.758], [1.067, 1.28, 6.093], [8.41, 6.209, 14.317], [4.037, 5.784, 5.582], [10.129, 0.573, 5.758], [0.106, 5.264, 11.174], [3.575, 5.255, 8.51], [0.416, 9.106, 7.183], [5.998, 3.676, 10.245], [7.108, 8.424, 6.762], [7.995, 7.679, 14.88], [5.492, 5.781, 6.396], [1.964, 9.177, 6.633], [8.624, 6.218, 12.698], [4.469, 8.941, 10.073], [1.657, 3.068, 8.398], [7.347, 8.009, 8.322], [0.598, 3.732, 11.279], [6.175, 6.3, 10.197], [6.373, 9.893, 6.603], [2.966, 7.437, 13.255], [9.903, 2.689, 11.579], [9.553, 6.468, 11.381], [0.985, 2.749, 5.384], [1.237, 5.369, 5.51], [7.936, 1.719, 10.331], [6.233, 7.219, 6.13], [6.572, 4.59, 6.069], [0.334, 4.105, 6.081], [9.891, 5.865, 14.96], [7.822, 4.312, 19.371], [2.308, 8.089, 21.796], [0.545, 3.155, 23.611], [4.057, 6.975, 22.082], [5.802, 5.569, 21.597], [2.356, 0.472, 17.958], [0.292, 9.47, 19.33], [7.561, 0.348, 23.548], [2.195, 9.847, 19.509], [4.053, 3.159, 23.609], [0.551, 0.346, 23.554], [4.05, 1.724, 22.084], [1.577, 3.686, 12.571], [0.557, 6.972, 22.089], [9.32, 5.655, 19.42], [7.548, 3.158, 23.607], [5.858, 1.292, 17.986], [7.635, 9.604, 19.181], [10.108, 4.571, 17.528], [4.328, 9.074, 19.443], [9.299, 4.308, 23.184], [9.216, 1.854, 18.192], [6.118, 5.792, 19.091], [2.295, 0.312, 21.599], [9.274, 0.208, 19.499], [5.975, 9.39, 16.445], [7.336, 2.74, 18.281], [2.299, 4.307, 23.184], [1.99, 0.768, 15.922], [5.8, 2.84, 21.789], [3.969, 2.487, 18.266], [4.049, 5.599, 23.55], [0.547, 1.722, 22.082], [4.063, 8.407, 23.611], [0.337, 3.931, 15.687], [0.456, 6.843, 19.941], [5.802, 4.309, 23.178], [7.556, 8.408, 23.609], [5.807, 8.092, 21.787], [5.904, 10.458, 19.528], [0.56, 1.486, 20.014], [9.3, 5.568, 21.603], [2.109, 5.766, 19.552], [5.068, 6.779, 14.734], [9.31, 9.56, 23.18], [9.31, 8.09, 21.795], [4.101, 1.363, 19.934], [3.835, 1.857, 16.396], [9.116, 3.272, 14.971], [0.561, 8.405, 23.616], [0.399, 4.413, 19.954], [6.15, 7.505, 16.252], [0.501, 2.934, 18.648], [7.552, 1.724, 22.078], [5.81, 9.557, 23.179], [7.664, 6.789, 20.002], [2.559, 7.767, 18.695], [5.804, 0.315, 21.597], [7.548, 5.6, 23.556], [7.556, 6.975, 22.083], [4.053, 0.348, 23.552], [2.298, 2.836, 21.799], [9.305, 0.315, 21.592], [2.293, 5.564, 21.601], [1.566, 2.223, 14.382], [0.157, 10.474, 15.752], [4.102, 6.564, 19.961], [5.429, 3.886, 18.536], [0.551, 5.597, 23.561], [2.308, 9.558, 23.184], [2.544, 3.93, 18.677], [9.299, 2.842, 21.79], [7.697, 1.089, 13.537], [5.72, 0.856, 15.786], [1.813, 2.414, 13.079], [3.172, 1.416, 11.249], [4.312, 2.091, 11.643], [3.137, 0.694, 10.065], [7.102, 8.639, 10.718], [9.397, 9.588, 14.516], [7.182, 6.245, 17.477], [7.425, 1.529, 20.003], [7.879, 3.735, 15.34], [4.909, 7.195, 17.933], [1.592, 5.539, 15.363], [0.672, 6.432, 14.999], [7.473, 4.986, 14.844], [7.107, 3.002, 16.217], [2.119, 1.425, 12.133], [3.986, 7.735, 18.911], [1.167, 2.538, 16.807], [2.702, 9.581, 14.999]]}, "structure_after_r2SCAN": {"cell_angstrom": [10.5, 10.5, 29.0], "elements": "Si O Si O O O O O O Si O O Si O O O Si O O O Si O O O Si O O O O O Si O Si Si Si Si Si Si O O O O O Si Si O O O Si O O Si O Si Si O O Si O Si O O O O Si O O O O O Si O O O O Hf O O O O Hf O O Hf O Hf Hf O O O O O Hf O Hf O Hf O Hf Hf Hf O Hf O Hf O Hf O Hf O O Hf O O Hf O Hf O O O O O O Hf Hf Hf Hf O O O O Hf O O O O O O O O O Hf O O B Lu B B O O O Lu O O B O O B O O O B O O", "tags": "11010110011110111000000011111010111100011100100100101001100110111001000112222112122212121111211211121212221122211211221112111221122222221111221211111111111111111111", "positions_angstrom": [[5.294, 5.012, 10.725], [6.745, 1.769, 13.053], [9.562, 9.841, 6.671], [0.72, 7.394, 14.489], [8.583, 8.67, 6.063], [4.989, 5.348, 12.291], [10.228, -0.039, 10.769], [3.155, 3.699, 8.226], [9.185, 4.072, 5.966], [4.55, 6.695, 13.161], [1.791, 8.853, 10.297], [10.137, 7.845, 11.52], [7.354, 7.245, 9.731], [2.905, 9.26, 7.959], [5.266, 7.981, 12.473], [4.578, 0.49, 13.835], [3.094, 9.505, 9.56], [1.441, 1.63, 7.662], [7.373, 2.01, 6.146], [2.531, 6.176, 7.676], [7.741, 3.559, 6.597], [5.068, 5.57, 7.956], [2.299, 7.861, 5.736], [6.284, 1.317, 8.417], [0.581, 9.159, 11.309], [1.352, 3.095, 9.965], [8.756, 6.464, 9.901], [5.808, -0.071, 11.562], [8.767, 0.51, 12.665], [8.574, 0.166, 7.688], [5.619, 8.891, 11.208], [7.752, 3.458, 8.253], [2.02, 8.256, 13.878], [6.952, 2.532, 9.359], [5.308, 1.084, 12.582], [9.222, 1.184, 11.231], [7.122, 0.737, 7.161], [2.515, 6.272, 6.058], [0.587, 4.054, 7.682], [1.125, 9.264, 12.859], [7.59, 0.054, 14.558], [3.792, 5.297, 10.1], [2.121, 0.061, 5.758], [1.067, 1.28, 6.093], [8.396, 5.852, 14.167], [4.037, 5.784, 5.582], [10.129, 0.573, 5.758], [0.137, 5.182, 11.164], [3.575, 5.255, 8.51], [0.416, 9.106, 7.183], [6.003, 3.572, 10.234], [7.108, 8.424, 6.762], [8.015, 7.285, 14.836], [5.492, 5.781, 6.396], [1.964, 9.177, 6.633], [8.522, 6.026, 12.538], [4.459, 8.755, 10.046], [1.657, 3.068, 8.398], [7.347, 8.009, 8.322], [0.618, 3.648, 11.29], [6.242, 6.167, 10.127], [6.373, 9.893, 6.603], [2.952, 7.146, 13.133], [9.934, 2.588, 11.57], [9.533, 6.352, 11.306], [0.985, 2.749, 5.384], [1.237, 5.369, 5.51], [7.994, 1.661, 10.284], [6.233, 7.219, 6.13], [6.572, 4.59, 6.069], [0.334, 4.105, 6.081], [9.917, 5.442, 14.647], [7.741, 3.821, 19.239], [2.212, 7.556, 21.616], [0.449, 2.623, 23.431], [3.961, 6.442, 21.902], [5.706, 5.036, 21.416], [2.28, -0.019, 17.776], [0.19, 8.972, 19.081], [7.465, -0.184, 23.367], [2.086, 9.35, 19.326], [3.957, 2.627, 23.429], [0.455, -0.186, 23.373], [3.954, 1.191, 21.904], [1.587, 3.55, 12.583], [0.461, 6.44, 21.909], [9.214, 5.193, 19.231], [7.452, 2.625, 23.426], [5.772, 0.85, 17.815], [7.535, 9.112, 18.997], [10.027, 4.142, 17.354], [4.223, 8.584, 19.274], [9.203, 3.775, 23.004], [9.122, 1.364, 18.028], [6.022, 5.303, 18.968], [2.199, -0.221, 21.419], [9.177, -0.302, 19.321], [5.976, 8.973, 16.394], [7.258, 2.28, 18.133], [2.203, 3.774, 23.004], [1.944, 0.392, 15.804], [5.704, 2.307, 21.609], [3.897, 2.036, 18.125], [3.953, 5.066, 23.37], [0.451, 1.189, 21.902], [3.967, 7.874, 23.43], [0.319, 3.542, 15.547], [0.359, 6.353, 19.763], [5.706, 3.776, 22.998], [7.46, 7.875, 23.428], [5.711, 7.559, 21.607], [5.804, 9.971, 19.34], [0.492, 0.958, 19.823], [9.204, 5.035, 21.423], [2.007, 5.268, 19.374], [5.058, 6.508, 14.656], [9.214, 9.027, 23.0], [9.214, 7.557, 21.615], [4.017, 0.866, 19.757], [3.762, 1.437, 16.239], [9.087, 2.877, 14.841], [0.465, 7.872, 23.436], [0.3, 3.93, 19.774], [6.158, 7.083, 16.205], [0.377, 2.444, 18.506], [7.456, 1.191, 21.898], [5.714, 9.024, 22.999], [7.572, 6.306, 19.844], [2.474, 7.261, 18.498], [5.708, -0.218, 21.416], [7.452, 5.068, 23.376], [7.46, 6.442, 21.903], [3.957, -0.184, 23.372], [2.202, 2.303, 21.619], [9.209, -0.218, 21.412], [2.197, 5.031, 21.42], [1.493, 1.963, 14.296], [0.111, 10.084, 15.571], [4.012, 6.065, 19.779], [5.354, 3.417, 18.383], [0.455, 5.064, 23.381], [2.212, 9.025, 23.004], [2.46, 3.433, 18.547], [9.203, 2.309, 21.61], [7.68, 0.842, 13.47], [5.658, 0.402, 15.658], [1.789, 2.24, 13.024], [3.19, 1.294, 11.222], [4.314, 1.98, 11.637], [3.178, 0.559, 10.053], [7.121, 8.469, 10.753], [9.341, 9.205, 14.364], [7.167, 5.764, 17.376], [7.328, 1.026, 19.821], [7.855, 3.358, 15.201], [4.854, 6.726, 17.778], [1.563, 5.216, 15.34], [0.665, 6.06, 14.845], [7.472, 4.616, 14.666], [7.066, 2.642, 16.071], [2.111, 1.293, 12.059], [3.893, 7.246, 18.741], [1.084, 2.111, 16.682], [2.716, 9.192, 14.945]]}, "run_times": ["melt and quench of 2 cells with the learned potential PET-MAD, 64 runs (164 atoms): 1,990 to 3,538 s each on 4 vCPUs (AMD EPYC, Intel Xeon).", "r²SCAN relaxation, 128 runs (164 atoms): 103 to 1,039 s each on 16 vCPUs (AMD EPYC, Intel Xeon).", "HSE06 single point, 4 runs (164 atoms): 439 to 869 s each on 16 vCPUs (AMD EPYC, Intel Xeon)."]}